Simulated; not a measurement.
{"formula": "Ni2FeO4", "space_group": "Fd-3m", "property": "magnetic moments under pressure", "method": {"name": "r²SCAN+U (U = 2.4 eV on Ni and 2.5 eV on Fe), from cells of slightly less and more volume with the shape and atoms relaxed, at 0 K", "program": "dft", "known_error": "In our tests of r²SCAN on three strongly magnetic metals, the net moment's fall with pressure was within 12% of the measured one in two of them, but three times too small in YFe₂, and in 29 crystals whose d ln m/d ln V was 1 or more, another meta-GGA found no magnetic order in half, and typically differed by a factor of two in the rest."}, "notes": ["The remaining notes are on the crystal's structure and ground state.", "r²SCAN+U can choose the wrong magnetic order, or give one to a crystal that really has none."], "caution": "The crystal's structure or ground state is in some doubt; see the notes after the results.", "values": {"log_moment_slope_with_log_volume": 0.45, "hydrostatic_bulk_modulus_GPa": 194}, "structure": {"origin_choice": 2, "cell": {"a": 8.258}, "sites": [["Ni", "16c", 0, 0, 0], ["Fe", "8b", 0.375, 0.375, 0.375], ["O", "32e", 0.2419, 0.2419, 0.2419]], "relaxed_in": "r²SCAN+U (U = 2.4 eV on Ni and 2.5 eV on Fe)", "starting_structure": "a calculated one from the Materials Project"}, "ground_state": {"method": "r²SCAN+U", "program": "dft", "energy_above_hull_meV_per_atom": 14, "magnetic_order": "ferrimagnetic"}, "notes_on_the_results": {"notes": ["With 2% less and more volume (steps of 0.02 in ln V), and the shape and atoms relaxed, in the same magnetic order, the pressure changes by +4.05 and −3.70 GPa, which is a bulk modulus of 194 GPa.", "The integral of the spin density's size, which is 1.12 μB per atom, changes by −0.90% when squeezed and by +0.90% when stretched, so d ln m/d ln V is 0.45. The net moment doesn't change.", "The remaining notes are on the crystal's structure and ground state.", "The Fe ions lie on a symmetry axis and, by a rough count from the net moment, may have their d level partly filled, and no run started from a Jahn–Teller distortion that alternates from ion to ion. So r²SCAN+U could have missed a gap that needs such a distortion, or an order of the orbitals or charges.", "The crystal comes out as a metal with its U, which suits insulators: a U favours moments, and an order of charges or orbitals that would open a gap can be missed."]}, "run_times": {"this_property": ["r²SCAN+U relaxation in a fixed cell, 3 runs (14 atoms, 9×9×9 k-mesh, spin-polarised): from 11 s (2 steps) to 16 s (3 steps) on 16 vCPUs (AMD EPYC), summing to 39 s."]}}